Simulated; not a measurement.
{"formula": "MgNi4Rh", "space_group": "F-43m", "property": "plasma frequency and Fermi velocity", "method": {"name": "r²SCAN", "program": "The DFT code and BoltzTraP2 26.3.1", "known_error": "In our tests on 28 metals, its plasma frequencies missed the measured ones by 13% in the median and were mostly too high, most of all in the magnets Fe and FeSn, at 1.7 and 2.6 times the measured."}, "notes": ["BoltzTraP2 interpolated the bands from 104 irreducible k-points. The sums over the Fermi surface are at 300 K, without spin–orbit coupling. The plasma frequency is Drude's, unscreened. All electrons are taken to have one mean free path λ, which isn't calculated. Correlations that make electrons heavier are left out.", "These are the figures of the magnetic order that is given, and can change much with that order.", "The remaining notes are on the crystal's structure and ground state.", "r²SCAN can give a metal moments that are too large, or that the real one lacks, and can choose the wrong order."], "caution": "The crystal's structure or ground state is in some doubt; see the notes after the results.", "structure": {"cell": {"a": 6.64}, "sites": [["Mg", "4a", 0, 0, 0], ["Ni", "16e", 0.6246, 0.6246, 0.6246], ["Rh", "4c", 0.25, 0.25, 0.25]], "relaxed_in": "r²SCAN", "starting_structure": "a calculated one from the Alexandria database"}, "values": {"plasma_frequency_eV": 4.19, "rms_fermi_velocity_1e5_m_per_s": 2.63, "resistivity_times_mean_free_path_1e-16_ohm_m2": 10.3, "spin_polarisation_of_current_percent": 45}, "ground_state": {"method": "r²SCAN", "program": "dft", "energy_above_hull_meV_per_atom": 111, "magnetic_order": "ferromagnetic"}, "notes_on_the_results": {"notes": ["The mean plasma frequency is 3.56 eV for the majority spin and 2.19 eV for the minority spin, which add in squares. In these sums the two spins have 0.16 and 1.02 states per eV and atom, with root-mean-square velocities of 6.09 and 1.48 × 10⁵ m/s. With one relaxation time, the current's spin polarisation is 45%, in favour of the majority spin.", "The remaining notes are on the crystal's structure and ground state.", "The ground state leaves out spin–orbit coupling, which is strong on Rh, and can change or remove the moments, and with them the order and any gap."]}, "run_times": {"this_property": ["r²SCAN single point with band energies, 2 runs (6 atoms, 12×12×12 k-mesh, spin-polarised): 22 s (bands at 45 k-points) and 29 s (bands at 104 k-points) on 4 vCPUs (AMD EPYC).", "r²SCAN single point with band energies (6 atoms, 12×12×12 k-mesh, bands at 320 k-points, spin-polarised): 18 s on 16 vCPUs (AMD EPYC).", "BoltzTraP2, band interpolation and Boltzmann transport, 2 runs (6 atoms): 19 s (16 bands, 104 irreducible k-points) and 33 s (15 bands, 45 irreducible k-points) on 4 vCPUs (Intel Xeon).", "Together these used 12 vCPU-minutes."]}}